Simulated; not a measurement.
{"material": "amorphous SiO₂/largely crystalline HfO₂ with an oxide layer of 75% Y and 25% B", "family": "dipole layers between amorphous silica and largely crystalline hafnia", "design": {"dopant": "Y", "codopant": "B", "share": 25}, "added_cations_1e14_per_cm2": {"B": 1.81, "Y": 5.44}, "method": "Learned potentials made this structure. NEP89 quenched the two films, and PET-MAD relaxed them, and then, with every mass set to 25 u, melted the middle of the stack at 5000 K, held it at 3200 K for 4.5 ps, cooled it to 1400 K in 9 ps and then to 100 K, and relaxed it. r²SCAN at 500 eV (PAW, Γ point, dipole correction) then relaxed it for up to 12 steps, towards 0.12 eV/Å. Atoms tagged 0 stayed where the potentials put them, and those tagged 2 moved as one body. The undoped stacks' and crystalline oxides' values were calculated beforehand in the DFT code, with the same PAW files. A threshold shift is the vacuum step of a blank, which is the same stack with a layer of HfO₂, less this stack's.", "check_against_measurements": "This method missed its check: for six elements, differences between mean shifts were 0.32 V off, where 0.25 was allowed and predicting no change gives 0.44. That supports a large change's direction, and not its size. The other quantities are unchecked. No measured shift was compared for B. Measured with Y alone, in other stacks: −0.14 V for 0.1 nm of its oxide, and −0.22 V for 0.7 nm (Zheng et al., IEEE Transactions on Electron Devices, 2022).", "limits": "There is no silicon channel, gate metal or fixed charge, and the layer was put at the interface by hand. The potentials have no explicit long-range electrostatics. PET-MAD's energies favour large dipoles more than r²SCAN's do, so it probably exaggerates differences between layers. The slab's free faces can set its gap. The melt's height is fixed by an assumed volume for each oxide, which the added thickness mostly repeats.", "note": "This is one small glass. Its step scatters from glass to glass by 0.6 to 1.2 V, depending on the layer, so only the mean of many is a prediction. A state's shares are as the DFT code divides it among the atoms, and another division would give other shares.", "zero_of_the_shifts": "The blank only adds HfO₂ to HfO₂, which should shift nothing, yet its vacuum step lies 0.26 ± 0.05 V from that of the stack with no layer, for an unknown cause. So the zero of these shifts is unsure by about that much, and those from the blank were mostly more negative than the measured ones.", "threshold_shift_of_all_cells_V": {"mean": -0.289, "standard_error": 0.069, "cells": 127, "mean_from_the_stack_with_no_layer": -0.021}, "r2SCAN": {"vacuum_step_hafnia_less_silica_eV": -0.247, "slab_gap_eV": 4.056, "highest_filled_state_shares": {"O": 0.95, "Si": 0.0, "Hf": 0.05, "Y": 0.0, "B": 0.0}, "lowest_empty_state_shares": {"O": 0.64, "Si": 0.14, "Hf": 0.08, "Y": 0.12, "B": 0.01}, "threshold_shift_V": -1.38, "largest_force_left_eV_per_angstrom": 0.075, "dopants": {"B": {"effective_coordination_number": 2.98, "oxygen_bond_angstrom": 1.38, "share_of_its_oxygens_on_Si": 0.0, "share_of_its_oxygens_on_Hf": 0.5}, "Y": {"effective_coordination_number": 4.78, "oxygen_bond_angstrom": 2.235, "share_of_its_oxygens_on_Si": 0.27, "share_of_its_oxygens_on_Hf": 0.59}}, "Si_O_Si_bridges": 45, "oxygens_on_one_Si": 6, "O_O_bonds": 0}, "structure_from_the_learned_potentials": {"cell_angstrom": [10.5, 10.5, 29.0], "elements": "O O O Si O Si Si Si O O O O O O Si O Si Si O O O O O O Si O Si O O Si Si Si O Si O O O Si Si O O O O O O O O Si O O O Si O Si O O O O O O Si O Si O Si O Si O Si O Si O O O O O O O Hf O O O O O O Hf Hf Hf O Hf O Hf O O Hf O O O O O O O O O O Hf O O Hf O O O O Hf O Hf Hf O O O O Hf O Hf O O Hf O O O Hf Hf O O Hf Hf Hf Hf O Hf Hf O O Hf O O Y Y O O O B Y O Y O O B O Y O O O Y", "tags": "10100011111111100111100011000101010111110011101110101110000000100111000011211211212212221111122212121121122211221111222221211221111121222221222111111111111111111111", "positions_angstrom": [[2.813, 9.728, 11.472], [4.009, 0.845, 5.672], [2.33, 1.636, 9.962], [4.506, 9.771, 5.787], [3.148, 3.468, 6.139], [2.521, 4.906, 6.736], [3.447, 5.065, 9.729], [9.21, 2.971, 9.112], [5.394, 9.842, 12.24], [9.068, 5.335, 11.622], [9.791, 9.073, 15.379], [5.35, 4.688, 15.516], [2.131, 5.294, 10.672], [1.734, 7.402, 12.332], [8.676, 2.502, 13.774], [4.399, 2.02, 8.032], [7.486, 9.611, 5.978], [3.861, 2.089, 9.585], [7.978, 2.085, 15.15], [4.674, 1.03, 10.466], [2.241, 4.651, 16.414], [7.993, 0.663, 5.837], [10.472, 0.589, 6.222], [8.596, 8.468, 5.564], [6.568, 9.34, 11.232], [7.7, 3.429, 12.788], [9.773, 7.464, 6.12], [3.448, 8.718, 5.076], [9.188, 4.302, 8.249], [4.076, 0.245, 11.759], [3.411, 1.947, 6.735], [7.896, 4.295, 11.348], [0.634, 7.739, 5.23], [0.925, 2.008, 10.636], [2.069, 1.305, 7.393], [1.22, 8.259, 9.96], [1.114, 2.622, 12.1], [0.974, 3.5, 13.433], [2.18, 5.839, 12.214], [8.042, 9.803, 11.793], [2.666, 6.396, 6.028], [0.243, 10.16, 8.617], [6.728, 5.221, 10.569], [4.067, 3.613, 10.071], [9.207, 1.097, 13.119], [9.349, 5.873, 6.047], [6.157, 9.733, 9.743], [1.54, 8.751, 11.461], [9.17, 8.287, 10.046], [8.902, 1.745, 8.115], [3.613, 1.388, 12.75], [9.834, 4.478, 6.761], [4.386, 6.204, 10.395], [9.525, 0.044, 11.962], [0.234, 3.028, 9.632], [1.863, 9.152, 6.916], [10.144, 7.732, 7.697], [6.03, 9.548, 5.206], [9.42, 3.087, 5.956], [0.948, 4.583, 6.91], [9.185, 1.55, 6.515], [3.348, 5.159, 8.093], [5.927, 6.597, 10.174], [7.209, 9.273, 7.541], [2.166, 7.961, 5.802], [10.302, 0.829, 10.803], [10.369, 8.604, 9.052], [8.157, 3.053, 10.324], [1.078, 0.036, 7.277], [4.611, 9.432, 7.385], [5.838, 8.989, 8.339], [5.655, 7.423, 8.728], [0.712, 5.977, 17.71], [0.111, 9.303, 12.246], [1.628, 4.413, 23.872], [3.245, 10.256, 19.465], [3.663, 9.506, 17.024], [4.067, 0.904, 23.922], [1.324, 9.603, 19.661], [0.453, 4.254, 20.228], [1.663, 2.667, 21.915], [10.039, 3.31, 14.159], [1.627, 0.913, 23.868], [6.88, 7.908, 23.873], [0.38, 0.876, 20.298], [5.504, 4.407, 22.399], [0.256, 4.41, 22.396], [8.173, 6.156, 23.496], [2.125, 3.046, 14.476], [10.056, 2.453, 19.313], [7.924, 7.861, 19.428], [4.265, 8.353, 18.692], [0.315, 7.927, 20.322], [4.07, 4.406, 23.923], [5.504, 0.906, 22.4], [9.317, 0.909, 23.924], [7.473, 5.423, 17.859], [1.665, 9.658, 21.914], [8.433, 7.406, 14.218], [9.32, 4.408, 23.922], [0.546, 9.831, 17.846], [2.401, 7.8, 19.003], [9.636, 2.661, 22.106], [5.795, 4.533, 20.268], [3.117, 9.658, 14.484], [8.171, 9.656, 23.498], [9.641, 9.661, 22.109], [4.388, 2.656, 22.109], [7.196, 9.671, 19.736], [10.059, 2.269, 17.298], [6.914, 6.159, 21.913], [9.639, 6.159, 22.103], [5.379, 6.911, 17.873], [6.687, 6.288, 19.439], [5.82, 9.771, 18.198], [1.477, 2.638, 16.598], [8.17, 2.658, 23.499], [4.389, 9.655, 22.106], [6.916, 9.653, 21.915], [6.879, 4.41, 23.869], [1.629, 7.907, 23.866], [6.475, 2.727, 19.722], [1.665, 6.155, 21.91], [2.651, 3.353, 20.11], [1.039, 5.072, 13.075], [4.39, 6.156, 22.106], [0.253, 0.912, 22.399], [5.898, 0.837, 20.303], [5.463, 7.969, 20.278], [6.188, 1.985, 17.824], [4.409, 0.87, 18.224], [3.173, 1.104, 14.649], [9.321, 7.906, 23.919], [1.634, 2.623, 18.608], [0.256, 7.907, 22.394], [5.508, 7.905, 22.399], [2.92, 6.155, 23.495], [2.919, 2.658, 23.497], [4.069, 7.905, 23.923], [1.226, 6.206, 19.647], [2.921, 9.655, 23.497], [6.913, 2.656, 21.916], [6.876, 0.907, 23.869], [3.718, 5.704, 15.023], [5.168, 0.929, 15.033], [1.276, 0.861, 15.621], [6.05, 2.679, 15.868], [5.215, 9.32, 15.473], [3.523, 5.597, 13.07], [4.923, 7.226, 15.089], [2.934, 5.182, 19.656], [8.604, 8.424, 15.131], [1.575, 9.104, 15.995], [6.635, 7.673, 11.261], [9.233, 0.25, 16.862], [8.518, 0.398, 18.912], [8.327, 3.251, 19.54], [1.629, 5.852, 16.738], [4.227, 2.521, 19.353], [6.767, 6.407, 16.16], [7.482, 8.777, 15.906], [3.448, 1.94, 16.67], [2.137, 6.878, 15.94], [9.01, 7.369, 12.03]]}, "structure_after_r2SCAN": {"cell_angstrom": [10.5, 10.5, 29.0], "elements": "O O O Si O Si Si Si O O O O O O Si O Si Si O O O O O O Si O Si O O Si Si Si O Si O O O Si Si O O O O O O O O Si O O O Si O Si O O O O O O Si O Si O Si O Si O Si O Si O O O O O O O Hf O O O O O O Hf Hf Hf O Hf O Hf O O Hf O O O O O O O O O O Hf O O Hf O O O O Hf O Hf Hf O O O O Hf O Hf O O Hf O O O Hf Hf O O Hf Hf Hf Hf O Hf Hf O O Hf O O Y Y O O O B Y O Y O O B O Y O O O Y", "tags": "10100011111111100111100011000101010111110011101110101110000000100111000011211211212212221111122212121121122211221111222221211221111121222221222111111111111111111111", "positions_angstrom": [[2.772, 9.751, 11.487], [4.009, 0.845, 5.672], [2.286, 1.628, 9.958], [4.506, 9.771, 5.787], [3.148, 3.468, 6.139], [2.521, 4.906, 6.736], [3.41, 5.082, 9.732], [9.197, 2.976, 9.114], [5.333, 9.88, 12.252], [8.905, 5.385, 11.685], [9.624, 9.381, 15.411], [5.234, 4.985, 15.542], [2.072, 5.343, 10.627], [1.604, 7.442, 12.311], [8.524, 2.554, 13.726], [4.399, 2.02, 8.032], [7.486, 9.611, 5.978], [3.82, 2.092, 9.587], [7.84, 2.17, 15.121], [4.63, 1.046, 10.482], [2.024, 4.973, 16.282], [7.993, 0.663, 5.837], [10.472, 0.589, 6.222], [8.596, 8.468, 5.564], [6.496, 9.351, 11.248], [7.509, 3.44, 12.746], [9.773, 7.464, 6.12], [3.448, 8.718, 5.076], [9.188, 4.302, 8.249], [4.012, 0.29, 11.792], [3.411, 1.947, 6.735], [7.79, 4.316, 11.333], [0.634, 7.739, 5.23], [0.879, 2.009, 10.627], [2.069, 1.305, 7.393], [1.222, 8.305, 9.95], [1.021, 2.634, 12.089], [0.824, 3.584, 13.366], [2.074, 5.891, 12.17], [7.987, 9.801, 11.773], [2.666, 6.396, 6.028], [0.243, 10.16, 8.617], [6.652, 5.208, 10.495], [3.996, 3.619, 10.078], [9.072, 1.16, 13.071], [9.349, 5.873, 6.047], [6.118, 9.738, 9.743], [1.48, 8.808, 11.465], [9.174, 8.285, 10.065], [8.902, 1.745, 8.115], [3.509, 1.451, 12.736], [9.834, 4.478, 6.761], [4.341, 6.227, 10.396], [9.444, 0.089, 11.946], [0.226, 3.039, 9.608], [1.863, 9.152, 6.916], [10.144, 7.732, 7.697], [6.03, 9.548, 5.206], [9.42, 3.087, 5.956], [0.948, 4.583, 6.91], [9.185, 1.55, 6.515], [3.348, 5.159, 8.093], [5.882, 6.611, 10.172], [7.209, 9.273, 7.541], [2.166, 7.961, 5.802], [10.216, 0.861, 10.77], [10.358, 8.608, 9.061], [8.15, 3.083, 10.324], [1.078, 0.036, 7.277], [4.611, 9.432, 7.385], [5.838, 8.989, 8.339], [5.655, 7.423, 8.728], [0.576, 6.389, 17.623], [0.064, 9.386, 12.246], [1.348, 4.983, 23.822], [3.02, 10.742, 19.438], [3.44, 9.956, 17.011], [3.787, 1.474, 23.872], [1.087, 10.131, 19.651], [0.203, 4.801, 20.158], [1.383, 3.237, 21.866], [9.868, 3.411, 14.051], [1.347, 1.483, 23.819], [6.6, 8.478, 23.823], [0.121, 1.42, 20.242], [5.225, 4.977, 22.349], [-0.024, 4.98, 22.347], [7.893, 6.726, 23.447], [1.983, 3.222, 14.417], [9.858, 2.99, 19.221], [7.688, 8.412, 19.488], [4.011, 8.834, 18.662], [0.079, 8.457, 20.271], [3.79, 4.976, 23.873], [5.224, 1.476, 22.35], [9.037, 1.479, 23.875], [7.295, 5.924, 17.96], [1.385, 10.228, 21.865], [8.389, 7.639, 14.233], [9.04, 4.978, 23.872], [0.324, 10.301, 17.845], [2.122, 8.318, 18.887], [9.356, 3.231, 22.057], [5.545, 5.091, 20.222], [2.91, 9.842, 14.508], [7.891, 10.226, 23.448], [9.361, 10.231, 22.059], [4.108, 3.226, 22.059], [6.958, 10.216, 19.702], [9.897, 2.704, 17.215], [6.635, 6.729, 21.864], [9.359, 6.729, 22.054], [5.202, 7.466, 17.786], [6.455, 6.857, 19.457], [5.597, 10.251, 18.154], [1.337, 2.97, 16.551], [7.89, 3.228, 23.45], [4.109, 10.225, 22.057], [6.636, 10.223, 21.866], [6.599, 4.98, 23.82], [1.349, 8.477, 23.816], [6.233, 3.296, 19.659], [1.386, 6.725, 21.86], [2.443, 3.892, 20.076], [0.873, 5.139, 12.947], [4.11, 6.726, 22.057], [-0.026, 1.482, 22.349], [5.644, 1.395, 20.222], [5.19, 8.505, 20.247], [5.974, 2.502, 17.76], [4.224, 1.353, 18.232], [3.001, 1.276, 14.654], [9.041, 8.476, 23.869], [1.447, 3.147, 18.558], [-0.024, 8.477, 22.344], [5.228, 8.475, 22.35], [2.64, 6.725, 23.445], [2.639, 3.228, 23.448], [3.789, 8.475, 23.873], [0.985, 6.729, 19.589], [2.641, 10.225, 23.447], [6.633, 3.226, 21.867], [6.596, 1.477, 23.82], [3.618, 5.998, 14.991], [5.004, 1.135, 15.029], [1.117, 1.136, 15.634], [5.873, 2.933, 15.748], [5.054, 9.555, 15.573], [3.396, 5.681, 13.055], [4.832, 7.496, 14.965], [2.703, 5.723, 19.632], [8.474, 8.692, 15.133], [1.378, 9.391, 16.103], [6.555, 7.683, 11.272], [9.067, 0.668, 16.799], [8.281, 0.855, 18.806], [8.106, 3.711, 19.478], [1.502, 6.202, 16.669], [3.996, 3.059, 19.288], [6.634, 6.721, 16.168], [7.307, 9.004, 15.85], [3.298, 2.296, 16.614], [2.107, 7.216, 15.927], [8.984, 7.419, 12.102]]}, "run_times": ["melt and quench of 2 cells with the learned potential PET-MAD, 64 runs (164 atoms): 1,966 to 5,581 s each on 4 vCPUs (AMD EPYC, Intel Xeon).", "r²SCAN relaxation, 127 runs (164 atoms): 121 to 955 s each on 16 vCPUs (AMD EPYC, Intel Xeon).", "HSE06 single point, 4 runs (164 atoms): 541 to 671 s each on 16 vCPUs (AMD EPYC)."]}